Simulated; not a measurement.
{"formula": "TiMnCoGe", "space_group": "F-43m", "property": "dielectric response", "method": {"name": "r²SCAN perturbation theory, at 0 K", "program": "dft", "known_error": "In our tests against measurements, in r²SCAN, electronic permittivities over 5, in transition metals' compounds, were typically 16% too high (12 crystals), and static ones over 40 were from 6 to 130% too high, the largest worst (8, mostly measured at room temperature)."}, "notes": ["In our tests on crystals that have gaps under 1.5 eV and no Pb or Bi, the electronic permittivity was up to 40% off.", "The indices and the reflectance, at normal incidence, hold well below the gap and above the vibrations, and the polarisability is by Clausius and Mossotti's relation.", "The listed frequencies are harmonic, at Γ and transverse, with each degenerate set given once. Stability away from Γ wasn't calculated.", "The static permittivity is for a cell that keeps its shape, so it leaves out any part from a piezoelectric strain.", "The remaining notes are on the crystal's structure and ground state.", "r²SCAN puts the magnetic metals Cr, Fe and Co too low in energy beside many of their compounds, so one that has been made can seem unstable, most of all where that element is among its competing phases.", "In an intermetallic compound, boride, carbide or silicide of a transition metal, the gap in r²SCAN can be too wide as well as too narrow."], "caution": "Some of these results are doubtful; see the notes after them.", "structure": {"cell": {"a": 5.768}, "sites": [["Ti", "4a", 0, 0, 0], ["Mn", "4c", 0.25, 0.25, 0.25], ["Co", "4d", 0.75, 0.75, 0.75], ["Ge", "4b", 0.5, 0.5, 0.5]], "relaxed_in": "r²SCAN", "starting_structure": "a calculated one from the Open Quantum Materials Database"}, "values": {"static_permittivity": 56.4, "electronic_permittivity": 31.5, "ionic_permittivity": 24.9, "refractive_index": 5.61, "principal_refractive_indices": [5.611, 5.611, 5.611], "birefringence": 0.0, "reflectance_below_the_gap": 0.486, "electronic_polarisability_Å3_per_formula_unit": 10.4, "static_permittivity_tensor": [[56.4, 0, 0], [0, 56.4, 0], [0, 0, 56.4]], "electronic_permittivity_tensor": [[31.5, 0, 0], [0, 31.5, 0], [0, 0, 31.5]], "born_charges_e": [{"site": "Ti", "mean": 5.59}, {"site": "Mn", "mean": -5.61}, {"site": "Co", "mean": -4.34}, {"site": "Ge", "mean": 4.36}], "infrared_active_frequencies_cm-1": [238, 276, 298], "permittivity_that_each_adds": [7.1, 10.2, 7.6], "other_optical_frequencies_cm-1": [], "highest_polar_longitudinal_frequency_cm-1": 371}, "ground_state": {"method": "r²SCAN", "program": "dft", "energy_above_hull_meV_per_atom": 172, "magnetic_order": "none"}, "notes_on_the_results": {"notes": ["The k-mesh may be coarse for the vibrations. It wasn't refined further, since a small error in their forces would change the static permittivity by under 4%.", "The least direct gap is only 0.46 eV in r²SCAN, whose gaps are usually too narrow, so the electronic permittivity and the figures that grow with it may be too large. In our tests r²SCAN's ε∞ was 7% above measurement in GaAs, but 29% in Cu₂O, whose band edge has d states.", "Of the 24.9 that the ions add to the mean permittivity, 10.2 comes from the vibration at 276 cm⁻¹ (kinetic energy 57% Ti and 42% Co), 7.60 from that at 298 cm⁻¹ (71% Mn, 16% Ti and 12% Co) and 7.10 from that at 238 cm⁻¹ (67% Ge and 21% Co). The polar vibrations' mean frequency, weighted by what each adds and taken over inverse squares, is 269 cm⁻¹.", "The lowest optical vibration's kinetic energy is 67% Ge and 21% Co, and the highest one's 71% Mn, 16% Ti and 12% Co."]}, "run_times": {"this_property": ["r²SCAN DFPT Γ-point phonons, permittivity and Born charges with their ground state (4 atoms, 9×9×9 k-mesh, further k-points of its own for the field's response): 28 s on 4 vCPUs (AMD EPYC)."]}}